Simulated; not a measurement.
{"formula": "LaNbPt2Sn2", "space_group": "Pmn2_1", "property": "band gap", "method": {"name": "HSE06, without phonons or spin–orbit coupling, but for the values that name the coupling", "program": "dft", "known_error": "In our tests on nine compounds of Pd, Pt or Ir without moments, none an oxide, fluoride or chloride, HSE06 missed the measured gap by 0.3 eV on average, either way."}, "notes": ["HSE06's band edges were sought on its k-mesh, at points where the ground state's bands lie at or near their edges, and where its own levels pointed to a narrower gap. So a place that symmetry doesn't fix is usually taken from those bands, and is only rough.", "The change that spin–orbit coupling makes to the gap is from HSE06 made self-consistent with it.", "Coordinates of k are in the reciprocal axes of the conventional cell."], "values": {"band_gap_eV": 0.89, "gap_type": "indirect", "valence_top_at": "near k = (0.18, 0.5, 0)", "conduction_bottom_at": "zone-boundary point k = (0.5, 0, 0)", "least_direct_gap_eV": 1.07, "least_direct_gap_at": "Γ", "band_gap_with_spin_orbit_eV": 0.84, "least_direct_gap_with_spin_orbit_eV": 1.14}, "structure": {"cell": {"a": 4.552, "b": 9.373, "c": 6.598}, "sites": [["La", "2a", 0, 0.1182, 0], ["Nb", "2a", 0, 0.6165, 0.001], ["Pt", "2a", 0, 0.3953, 0.7376], ["Pt", "2a", 0, 0.8356, 0.7768], ["Sn", "2a", 0, 0.1477, 0.5075], ["Sn", "2a", 0, 0.6182, 0.4841]], "relaxed_in": "r²SCAN", "starting_structure": "a calculated one from the Open Quantum Materials Database"}, "ground_state": {"method": "r²SCAN", "program": "dft", "energy_above_hull_meV_per_atom": 19, "band_gap_eV": 0.59, "band_gap_with_spin_orbit_eV": 0.54, "magnetic_order": "none"}, "run_times": {"this_property": ["HSE06 single point with band energies, 2 runs (12 atoms): 40 s (18 k-points, bands at 2 k-points) and 74 s (72 k-points, bands at 7 k-points) on 16 vCPUs (Intel Xeon).", "HSE06+SOC single point with band energies (12 atoms, 18 k-points, bands at 2 k-points): 2.5 min on 32 vCPUs (Intel Xeon).", "Together these used 1.8 vCPU-hours."]}}